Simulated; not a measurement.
{"material": "Al0.67Sc0.33N with Y on 4.17% of the cation sites, stress-free", "series": ["Wurtzites with 2 Y on cation sites, in a cell of 48 formula units, stress-free: the host changes", "Al0.67Sc0.33N with 2 X on cation sites, in a cell of 48 formula units, stress-free: the element X changes", "Al0.67Sc0.33N with n Y on cation sites, in a cell of 48 formula units, stress-free: the number n changes"], "method": "Plane-wave PAW DFT in our DFT code, with static nuclei, in a neutral periodic cell of 48 formula units, Al30Sc16Y2N48. Structures were searched with the learned potential PET-MAD, which also proposed the steps, and relaxed on r²SCAN+rVV10's forces at the k-point (¼, ¼, ¼). Values in r²SCAN, PBEsol and LDA are each relaxed again in that functional, on its own lattice, and HSE06's are single points on the r²SCAN+rVV10 structures. Energies, gaps and charges are taken on four k-points that include Γ, after a search for lower electronic states, which also tries spin in the main method, and in the others if the gap is narrow. A gap is between the last filled and the first empty level there, a defect's included. The smooth cutoff is centred at 570 eV, or 510 eV in HSE06. The cell's size and c/a are free, and it keeps its hexagonal or cubic shape. The cations are in one fixed quasi-random arrangement. Coordinations are Hoppe's effective ones, with their weighted bond lengths. The layered structure is the wurtzite's own cell, relaxed with each column's mean buckling held at zero, so it needn't be a minimum. Rock salt and zinc blende have a quasi-random arrangement of their own. Two cells' levels are lined up by the mean electrostatic potential at their N atoms. There is no vibrational, surface or interface energy.", "known_errors": ["The checks against measurements give mean differences, for r²SCAN+rVV10 unless another method is named. Our marks were set beforehand. A value's is in brackets, and changes between compositions or stresses have to be within 50% of their size, with 80% going the right way.", "The lattice constant a, against AlScN and GaScN films: 0.8% off on 13 values (mark 1%); the changes are 31% off; 9 of 9 go the right way. This met our marks.", "The ratio c/a, against AlScN, AlBN, GaScN and ZnMgO films: 0.9% off on 20 values (mark 1.5%); the changes are 33% off; 12 of 12 go the right way. This met our marks.", "The HSE06 gap, against AlScN, AlBN, AlYN and ZnMgO films: 12% off on 13 values (mark 10%); the changes are 39% off; 7 of 8 go the right way. This missed our marks.", "The dopant's share past which rock salt is lower than wurtzite, against where it first appears in films: 33% off on 4 values (mark 25%). This missed our marks. It's 49% against 35 to 40% in AlScN, 37% against 58% in ZnMgO, and 19% against 30% in AlCrN.", "Other dopants weren't checked, nor the effects of vacancies or strain.", "VASP's r²SCAN+rVV10 differs by 1% on 7 energies (of 339 meV per formula unit on average).", "In undoped crystals, on 33 energies (of 350 meV per formula unit on average), the differences from the RPA are 3% for r²SCAN+rVV10, 5% for r²SCAN, 9% for PBEsol, 6% for LDA and 4% for HSE06.", "A doped cell's stress-free phases are searched twice, the second time harder. So a lower form may remain.", "Another quasi-random arrangement of the dopants changed 36 energies between phases by 5% on average, and 27 meV per formula unit at most."], "energy_over_the_wurtzite_phase_meV_per_formula_unit": {"layered hexagonal (held flat)": {"r²SCAN+rVV10": 86.7, "r²SCAN": 96.7, "PBEsol": 51.8, "LDA": 44.2, "HSE06": 84.2, "methods_agree_on_the_sign": "yes"}, "rock salt": {"r²SCAN+rVV10": 132.2, "r²SCAN": 177.3, "PBEsol": 56.2, "LDA": 36.2, "HSE06": 140.3, "methods_agree_on_the_sign": "yes"}, "zinc blende": {"r²SCAN+rVV10": 123.7, "r²SCAN": 121.7, "PBEsol": 118.8, "LDA": 124.3, "HSE06": 126.7, "methods_agree_on_the_sign": "yes"}}, "lowest_of_these": {"r²SCAN+rVV10": "wurtzite", "r²SCAN": "wurtzite", "PBEsol": "wurtzite", "LDA": "wurtzite", "HSE06": "wurtzite"}, "changes": {"from": "AlN with Sc on 33.3% of the cation sites, stress-free", "the layered hexagonal (held flat) phase's energy over the wurtzite phase's, in meV per formula unit": {"r²SCAN+rVV10": 11.1, "r²SCAN": 10.4, "PBEsol": 11.1, "LDA": 13.2, "HSE06": 10.1, "methods_agree_on_the_sign": "yes"}, "the rock salt phase's energy over the wurtzite phase's, in meV per formula unit": {"r²SCAN+rVV10": 30.3, "r²SCAN": 29.9, "PBEsol": 29.8, "LDA": 32.9, "HSE06": 31.3, "methods_agree_on_the_sign": "yes"}, "the zinc blende phase's energy over the wurtzite phase's, in meV per formula unit": {"r²SCAN+rVV10": 20.1, "r²SCAN": 19.6, "PBEsol": 19.9, "LDA": 21.1, "HSE06": 19.8, "methods_agree_on_the_sign": "yes"}, "the wurtzite phase's gap, in eV": {"r²SCAN+rVV10": -0.05, "r²SCAN": -0.07, "PBEsol": -0.02, "LDA": -0.02, "HSE06": -0.09, "methods_agree_on_the_sign": "too close to tell"}, "the wurtzite phase's last filled and first empty levels, in eV": {"HSE06": [0.06, -0.03]}}, "phases": {"wurtzite": {"search": "PET-MAD relaxed 51 starts, of which 51 kept this phase, and r²SCAN+rVV10 refined 2.", "r²SCAN+rVV10": {"a_A": 3.296, "c_A": 5.001, "c_over_a": 1.517, "mean_u": 0.3981, "least_and_most_buckling_of_a_column_A": [0.24, 0.63], "volume_per_cation_site_A3": 23.52, "by_element": {"Al": {"coordination": 4.0, "bond_A": 1.911, "bader_charge_e": 2.49}, "Sc": {"coordination": 4.0, "bond_A": 2.08, "bader_charge_e": 1.88}, "Y": {"coordination": 4.2, "bond_A": 2.218, "bader_charge_e": 1.97}, "N": {"coordination": 3.7, "bond_A": 1.957, "bader_charge_e": -2.27}}}, "r²SCAN": {"a_A": 3.297, "c_A": 5.023}, "PBEsol": {"a_A": 3.303, "c_A": 4.973}, "LDA": {"a_A": 3.281, "c_A": 4.914}, "gap_eV": {"r²SCAN+rVV10": 3.65, "r²SCAN": 3.68, "PBEsol": 3.17, "LDA": 3.12, "HSE06": 4.49}}, "layered hexagonal (held flat)": {"r²SCAN+rVV10": {"a_A": 3.455, "c_A": 4.335, "c_over_a": 1.255, "mean_u": 0.5, "least_and_most_buckling_of_a_column_A": [0.0, 0.0], "volume_per_cation_site_A3": 22.41, "by_element": {"Al": {"coordination": 4.5, "bond_A": 1.98, "bader_charge_e": 2.51}, "Sc": {"coordination": 4.8, "bond_A": 2.117, "bader_charge_e": 1.88}, "Y": {"coordination": 4.9, "bond_A": 2.218, "bader_charge_e": 1.95}, "N": {"coordination": 4.5, "bond_A": 2.026, "bader_charge_e": -2.27}}}, "r²SCAN": {"a_A": 3.46, "c_A": 4.342}, "PBEsol": {"a_A": 3.46, "c_A": 4.32}, "LDA": {"a_A": 3.433, "c_A": 4.279}, "gap_eV": {"r²SCAN+rVV10": 1.7, "r²SCAN": 1.73, "PBEsol": 1.3, "LDA": 1.24, "HSE06": 2.52}, "last_filled_and_first_empty_levels'_shifts_from_the_wurtzite_phase_eV": {"HSE06": [1.29, -0.68]}}, "rock salt": {"search": "PET-MAD relaxed 51 starts, of which 51 kept this phase, and r²SCAN+rVV10 refined 2.", "r²SCAN+rVV10": {"a_A": 4.257, "volume_per_cation_site_A3": 19.29, "by_element": {"Al": {"coordination": 5.8, "bond_A": 2.082, "bader_charge_e": 2.52}, "Sc": {"coordination": 5.9, "bond_A": 2.172, "bader_charge_e": 1.89}, "Y": {"coordination": 5.9, "bond_A": 2.237, "bader_charge_e": 1.96}, "N": {"coordination": 5.7, "bond_A": 2.113, "bader_charge_e": -2.29}}}, "r²SCAN": {"a_A": 4.263}, "PBEsol": {"a_A": 4.254}, "LDA": {"a_A": 4.219}, "gap_eV": {"r²SCAN+rVV10": 1.49, "r²SCAN": 1.52, "PBEsol": 1.01, "LDA": 0.93, "HSE06": 2.28}, "last_filled_and_first_empty_levels'_shifts_from_the_wurtzite_phase_eV": {"HSE06": [1.18, -1.04]}}, "zinc blende": {"search": "PET-MAD relaxed 51 starts, of which 51 kept this phase, and r²SCAN+rVV10 refined 2.", "r²SCAN+rVV10": {"a_A": 4.567, "volume_per_cation_site_A3": 23.81, "by_element": {"Al": {"coordination": 4.0, "bond_A": 1.915, "bader_charge_e": 2.48}, "Sc": {"coordination": 4.0, "bond_A": 2.077, "bader_charge_e": 1.86}, "Y": {"coordination": 4.0, "bond_A": 2.197, "bader_charge_e": 1.95}, "N": {"coordination": 3.8, "bond_A": 1.961, "bader_charge_e": -2.25}}}, "r²SCAN": {"a_A": 4.574}, "PBEsol": {"a_A": 4.567}, "LDA": {"a_A": 4.53}, "gap_eV": {"r²SCAN+rVV10": 3.04, "r²SCAN": 3.07, "PBEsol": 2.6, "LDA": 2.59, "HSE06": 3.83}, "last_filled_and_first_empty_levels'_shifts_from_the_wurtzite_phase_eV": {"HSE06": [-0.01, -0.67]}}}, "r²SCAN+rVV10_structure_of_the_wurtzite_phase": {"cell_A": [[9.887, 0.0, 0.0], [0.0, 11.417, 0.0], [0.0, 0.0, 10.003]], "fractional_positions": {"Al": "0.9988 0.0109 0.0030; 0.1673 0.2428 0.9999; 0.9992 0.1586 0.2516; 0.9954 0.0045 0.5026; 0.1527 0.2533 0.5041; 0.9970 0.1609 0.7530; 0.1671 0.4125 0.7567; 0.1620 0.9284 0.2539; 0.9974 0.4983 0.5153; 0.9992 0.6706 0.7542; 0.1633 0.9255 0.7536; 0.3345 0.1702 0.2630; 0.5050 0.4095 0.2581; 0.5115 0.2493 0.5004; 0.3398 0.4951 0.0099; 0.5009 0.7481 0.9987; 0.5085 0.9217 0.2583; 0.5129 0.7530 0.5060; 0.5023 0.9136 0.7469; 0.8322 0.2431 0.0060; 0.6662 0.1608 0.2582; 0.6722 0.9971 0.5047; 0.8333 0.2379 0.5011; 0.6728 0.1547 0.7473; 0.6585 0.4989 0.0062; 0.8315 0.9261 0.2572; 0.6686 0.5061 0.5018; 0.8295 0.7520 0.5155; 0.6648 0.6726 0.7543; 0.8395 0.9236 0.7469", "Sc": "0.1639 0.4032 0.2407; 0.9981 0.4914 0.9851; 0.1692 0.7603 0.9842; 0.1627 0.7569 0.5100; 0.3347 0.0019 0.0061; 0.5033 0.2524 0.9995; 0.3363 0.9998 0.4828; 0.3309 0.1665 0.7321; 0.4982 0.4174 0.7430; 0.3398 0.6748 0.2407; 0.3317 0.4950 0.4855; 0.3397 0.6642 0.7474; 0.6692 0.9989 0.9954; 0.8265 0.4056 0.2489; 0.8280 0.7599 0.9815; 0.6636 0.6735 0.2439", "Y": "0.9956 0.6733 0.2470; 0.8248 0.4053 0.7379", "N": "0.9966 0.0011 0.1949; 0.1669 0.2263 0.1914; 0.9976 0.1649 0.4416; 0.1452 0.4118 0.4481; 0.0037 0.0016 0.6915; 0.1447 0.2555 0.6938; 0.9989 0.1728 0.9451; 0.1843 0.4055 0.9526; 0.9948 0.4899 0.1886; 0.1756 0.7741 0.1945; 0.9863 0.6611 0.4733; 0.1492 0.9261 0.4412; 0.0149 0.5081 0.7124; 0.1588 0.7603 0.7220; 0.9984 0.6666 0.9474; 0.1558 0.9375 0.9413; 0.3388 0.0057 0.2271; 0.5019 0.2456 0.2119; 0.3309 0.1866 0.4583; 0.5188 0.4104 0.4493; 0.3340 0.9864 0.6947; 0.5202 0.2413 0.6909; 0.3276 0.1709 0.9401; 0.4991 0.4258 0.9501; 0.3451 0.4902 0.2069; 0.5018 0.7712 0.1859; 0.3466 0.6775 0.4574; 0.5200 0.9107 0.4463; 0.3185 0.4906 0.6912; 0.5143 0.7568 0.6938; 0.3438 0.6567 0.9618; 0.4983 0.9035 0.9355; 0.6666 0.0036 0.2058; 0.8319 0.2288 0.1962; 0.6686 0.1603 0.4472; 0.8320 0.4116 0.4732; 0.6675 0.9940 0.6973; 0.8344 0.2174 0.6858; 0.6773 0.1693 0.9361; 0.8131 0.4052 0.9652; 0.6535 0.4955 0.1960; 0.8218 0.7755 0.1871; 0.6728 0.6695 0.4531; 0.8358 0.9168 0.4522; 0.6557 0.5217 0.6878; 0.8328 0.7551 0.7109; 0.6545 0.6588 0.9467; 0.8489 0.9338 0.9328"}}, "run_times": ["one phase's search with PET-MAD, and its r²SCAN+rVV10 relaxations in our DFT code, 6 runs (96 atoms): 141 to 273 s each on 4 vCPUs (AMD EPYC).", "one route's r²SCAN+rVV10 relaxations and elastic bands in our DFT code, with starts and steps from PET-MAD (96 atoms): 938 s on 4 vCPUs (AMD EPYC).", "r²SCAN+rVV10 single points in our DFT code, with a search for lower electronic states and Bader charges (96 atoms): 816 s on 8 vCPUs (AMD EPYC 9755).", "the phases, bands and saddle relaxed again in r²SCAN, in our DFT code, with steps from PET-MAD (96 atoms): 657 s on 8 vCPUs (Intel Xeon).", "r²SCAN single points in our DFT code, with a search for lower electronic states (96 atoms): 307 s on 8 vCPUs (AMD EPYC).", "the phases, bands and saddle relaxed again in PBEsol, in our DFT code, with steps from PET-MAD (96 atoms): 569 s on 8 vCPUs (Intel Xeon).", "PBEsol single points in our DFT code, with a search for lower electronic states (96 atoms): 85 s on 8 vCPUs (AMD EPYC).", "the phases, bands and saddle relaxed again in LDA, in our DFT code, with steps from PET-MAD (96 atoms): 612 s on 8 vCPUs (Intel Xeon).", "LDA single points in our DFT code, with a search for lower electronic states (96 atoms): 159 s on 8 vCPUs (Intel Xeon).", "HSE06 single points in our DFT code, with a search for lower electronic states (96 atoms): 999 s on 16 vCPUs (Intel Xeon)."]}